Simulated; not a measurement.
{"material": "amorphous SiO₂/largely crystalline HfO₂ with an oxide layer of 75% Ba and 25% B", "family": "dipole layers between amorphous silica and largely crystalline hafnia", "design": {"dopant": "B", "codopant": "Ba", "share": 75}, "added_cations_1e14_per_cm2": {"B": 1.81, "Ba": 5.44}, "method": "Learned potentials made this structure. NEP89 quenched the two films, and PET-MAD relaxed them, and then, with every mass set to 25 u, melted the middle of the stack at 5000 K, held it at 3200 K for 4.5 ps, cooled it to 1400 K in 9 ps and then to 100 K, and relaxed it. r²SCAN at 500 eV (PAW, Γ point, dipole correction) then relaxed it for up to 12 steps, towards 0.12 eV/Å. Atoms tagged 0 stayed where the potentials put them, and those tagged 2 moved as one body. The undoped stacks' and crystalline oxides' values were calculated beforehand in the DFT code, with the same PAW files. A threshold shift is the vacuum step of a blank, which is the same stack with a layer of HfO₂, less this stack's.", "check_against_measurements": "This method missed its check: for six elements, differences between mean shifts were 0.32 V off, where 0.25 was allowed and predicting no change gives 0.44. That supports a large change's direction, and not its size. The other quantities are unchecked. No measured shift was compared for B. No measured shift was compared for Ba.", "limits": "There is no silicon channel, gate metal or fixed charge, and the layer was put at the interface by hand. The potentials have no explicit long-range electrostatics. PET-MAD's energies favour large dipoles more than r²SCAN's do, so it probably exaggerates differences between layers. The slab's free faces can set its gap. The melt's height is fixed by an assumed volume for each oxide, which the added thickness mostly repeats.", "note": "This is one small glass. Its step scatters from glass to glass by 0.6 to 1.2 V, depending on the layer, so only the mean of many is a prediction. A state's shares are as the DFT code divides it among the atoms, and another division would give other shares.", "zero_of_the_shifts": "The blank only adds HfO₂ to HfO₂, which should shift nothing, yet its vacuum step lies 0.26 ± 0.05 V from that of the stack with no layer, for an unknown cause. So the zero of these shifts is unsure by about that much, and those from the blank were mostly more negative than the measured ones.", "threshold_shift_of_all_cells_V": {"mean": -1.201, "standard_error": 0.093, "cells": 127, "mean_from_the_stack_with_no_layer": -0.94}, "r2SCAN": {"vacuum_step_hafnia_less_silica_eV": -0.387, "slab_gap_eV": 4.18, "highest_filled_state_shares": {"O": 0.95, "Si": 0.0, "Hf": 0.04, "Ba": 0.01, "B": 0.0}, "lowest_empty_state_shares": {"O": 0.55, "Si": 0.1, "Hf": 0.12, "Ba": 0.22, "B": 0.01}, "threshold_shift_V": -0.067, "largest_force_left_eV_per_angstrom": 0.08, "dopants": {"B": {"effective_coordination_number": 2.99, "oxygen_bond_angstrom": 1.375, "share_of_its_oxygens_on_Si": 0.17, "share_of_its_oxygens_on_Hf": 0.67}, "Ba": {"effective_coordination_number": 5.76, "oxygen_bond_angstrom": 2.689, "share_of_its_oxygens_on_Si": 0.54, "share_of_its_oxygens_on_Hf": 0.5}}, "Si_O_Si_bridges": 45, "oxygens_on_one_Si": 7, "O_O_bonds": 0}, "structure_from_the_learned_potentials": {"cell_angstrom": [10.5, 10.5, 30.0], "elements": "O O Si Si Si O O O Si O O Si O O Si O Si O Si Si O O O O O Si O Si O O O O Si O Si Si O O Si O O O O Si O O O O O O Si O O Si O O O O O O Si O Si O Si Si O O O Si Si O O O O O O O Hf O O Hf O Hf O Hf Hf O Hf O Hf Hf O O Hf O O O Hf O O O O O O Hf O O Hf O O Hf O O Hf O Hf O Hf O Hf Hf Hf O Hf O Hf O O O Hf O O O O O O O O O Hf O O Hf O Ba Ba Ba O O O O O B Ba B Ba O Ba O O", "tags": "11100011100110011011101000011110000000100010011110101111001111101011100022111121112122111221121122212221122111211111211112212211121212112211111211111111111111111", "positions_angstrom": [[5.156, 9.185, 11.246], [9.599, 0.797, 10.784], [1.099, 6.644, 11.504], [5.177, 0.056, 7.162], [10.236, 8.836, 7.548], [8.065, 0.122, 8.861], [4.136, 2.337, 12.784], [1.571, 10.073, 10.497], [6.999, 0.3, 14.188], [1.141, 4.42, 7.941], [4.697, 5.555, 5.981], [2.624, 1.839, 12.449], [7.558, 4.678, 15.39], [2.021, 5.082, 5.576], [1.091, 3.98, 6.375], [1.914, 8.015, 11.986], [5.205, 8.657, 12.827], [6.965, 6.523, 7.124], [9.074, 10.05, 9.98], [4.803, 4.546, 9.762], [1.342, 6.333, 9.906], [5.476, 10.496, 8.725], [8.15, 6.753, 9.529], [4.266, 1.364, 6.762], [8.49, 2.088, 7.132], [3.159, 6.142, 6.107], [2.283, 10.496, 5.791], [5.266, 0.087, 10.349], [0.32, 3.342, 15.417], [1.886, 2.117, 11.002], [5.337, 5.792, 10.674], [9.384, 10.019, 6.752], [2.674, 8.983, 6.305], [4.204, 9.258, 6.882], [2.622, 1.268, 6.775], [8.585, 3.684, 6.788], [8.774, 4.814, 7.968], [2.877, 6.382, 7.694], [2.293, 0.896, 9.934], [6.706, 0.15, 6.555], [2.934, 7.616, 5.423], [1.292, 8.655, 7.136], [0.456, 0.246, 15.308], [8.154, 0.487, 7.283], [1.854, 2.555, 6.196], [8.282, 8.931, 10.928], [3.207, 4.584, 9.537], [6.497, 9.461, 13.448], [5.196, 3.218, 10.565], [9.471, 7.399, 7.355], [5.64, 2.54, 12.039], [7.084, 4.106, 6.197], [7.65, 6.37, 12.0], [10.108, 9.746, 14.395], [6.181, 1.129, 11.225], [5.402, 6.965, 12.964], [10.009, 3.853, 5.942], [5.543, 4.683, 8.345], [4.008, 8.894, 13.843], [10.0, 7.065, 11.545], [8.524, 7.329, 10.969], [2.504, 0.232, 12.789], [1.551, 9.591, 12.036], [2.164, 1.002, 8.334], [6.12, 5.762, 12.08], [2.068, 5.464, 8.757], [7.596, 10.424, 18.529], [3.815, 0.775, 10.394], [6.652, 1.792, 13.502], [8.352, 6.4, 7.987], [6.032, 5.204, 6.871], [10.206, 9.215, 9.128], [9.471, 3.432, 22.932], [1.965, 10.293, 22.314], [0.001, 4.056, 18.515], [2.539, 2.803, 15.718], [9.006, 5.924, 16.88], [7.706, 7.14, 19.268], [3.408, 8.693, 22.762], [4.864, 6.897, 19.051], [4.69, 1.39, 20.914], [8.972, 8.973, 19.223], [10.049, 8.777, 24.577], [6.0, 3.835, 21.5], [1.996, 1.698, 24.239], [3.176, 1.657, 22.576], [3.354, 8.549, 18.749], [5.105, 5.816, 21.596], [8.822, 5.388, 19.075], [4.225, 3.475, 22.728], [8.782, 1.514, 22.728], [5.911, 10.221, 17.65], [0.215, 8.744, 20.518], [6.906, 4.849, 23.473], [6.039, 0.011, 21.641], [1.563, 2.522, 13.515], [9.862, 7.127, 22.691], [7.308, 7.84, 24.504], [6.033, 6.713, 23.552], [2.62, 10.491, 19.113], [9.976, 10.268, 22.437], [1.6, 3.649, 22.439], [2.076, 8.745, 24.392], [6.988, 2.038, 21.858], [4.579, 8.849, 17.098], [0.722, 7.019, 24.152], [1.819, 6.909, 22.454], [2.35, 3.305, 18.784], [6.173, 7.563, 20.48], [10.136, 1.957, 21.023], [1.988, 5.124, 24.462], [3.653, 1.769, 19.296], [10.245, 5.269, 20.861], [8.646, 0.104, 14.254], [0.889, 3.541, 20.419], [7.729, 4.638, 20.766], [8.815, 5.337, 22.693], [4.946, 3.681, 19.731], [3.796, 5.242, 19.116], [2.463, 5.106, 20.713], [1.117, 6.948, 20.48], [3.119, 5.27, 22.753], [0.608, 3.481, 24.133], [6.5, 0.431, 15.744], [8.478, 8.636, 23.099], [9.991, 1.516, 24.42], [0.765, 0.222, 20.603], [7.643, 4.258, 17.763], [1.156, 5.912, 16.1], [7.475, 10.43, 23.096], [1.53, 4.21, 17.021], [10.012, 5.307, 24.473], [10.153, 0.184, 19.018], [5.492, 8.485, 22.315], [7.506, 6.965, 22.094], [2.994, 8.258, 20.808], [4.037, 6.86, 23.814], [4.403, 0.117, 23.0], [3.551, 4.893, 17.141], [7.648, 9.219, 20.926], [0.181, 7.598, 16.915], [2.155, 1.862, 20.801], [5.317, 9.421, 19.675], [0.783, 10.366, 24.026], [6.171, 4.183, 12.644], [2.947, 0.02, 15.622], [3.452, 6.887, 15.262], [9.458, 2.191, 12.535], [9.257, 8.903, 17.26], [2.27, 6.74, 18.824], [0.149, 9.773, 12.841], [10.199, 6.996, 18.869], [1.288, 5.506, 12.579], [1.47, 2.843, 14.858], [5.524, 3.232, 15.838], [8.042, 4.96, 16.617], [9.272, 1.307, 17.04], [1.918, 8.565, 17.075], [9.673, 5.762, 14.114], [4.782, 1.352, 17.685], [10.174, 8.199, 14.886]]}, "structure_after_r2SCAN": {"cell_angstrom": [10.5, 10.5, 30.0], "elements": "O O Si Si Si O O O Si O O Si O O Si O Si O Si Si O O O O O Si O Si O O O O Si O Si Si O O Si O O O O Si O O O O O O Si O O Si O O O O O O Si O Si O Si Si O O O Si Si O O O O O O O Hf O O Hf O Hf O Hf Hf O Hf O Hf Hf O O Hf O O O Hf O O O O O O Hf O O Hf O O Hf O O Hf O Hf O Hf O Hf Hf Hf O Hf O Hf O O O Hf O O O O O O O O O Hf O O Hf O Ba Ba Ba O O O O O B Ba B Ba O Ba O O", "tags": "11100011100110011011101000011110000000100010011110101111001111101011100022111121112122111221121122212221122111211111211112212211121212112211111211111111111111111", "positions_angstrom": [[5.15, 9.283, 11.191], [9.673, 0.88, 10.682], [1.103, 6.7, 11.449], [5.177, 0.056, 7.162], [10.236, 8.836, 7.548], [8.065, 0.122, 8.861], [4.16, 2.418, 12.721], [1.67, 10.063, 10.432], [7.064, 0.533, 14.035], [1.141, 4.42, 7.941], [4.697, 5.555, 5.981], [2.651, 1.931, 12.37], [7.836, 4.597, 15.282], [2.021, 5.082, 5.576], [1.091, 3.98, 6.375], [1.912, 8.057, 11.992], [5.24, 8.854, 12.783], [6.965, 6.523, 7.124], [9.106, 10.1, 9.972], [4.818, 4.641, 9.773], [1.337, 6.387, 9.852], [5.476, 10.496, 8.725], [8.141, 6.786, 9.517], [4.266, 1.364, 6.762], [8.49, 2.088, 7.132], [3.159, 6.142, 6.107], [2.283, 10.496, 5.791], [5.276, 0.183, 10.327], [0.401, 3.626, 15.258], [1.86, 2.172, 10.937], [5.305, 5.928, 10.651], [9.384, 10.019, 6.752], [2.674, 8.983, 6.305], [4.204, 9.258, 6.882], [2.622, 1.268, 6.775], [8.585, 3.684, 6.788], [8.774, 4.814, 7.968], [2.877, 6.382, 7.694], [2.315, 0.936, 9.916], [6.706, 0.15, 6.555], [2.934, 7.616, 5.423], [1.292, 8.655, 7.136], [0.462, 0.518, 15.141], [8.154, 0.487, 7.283], [1.854, 2.555, 6.196], [8.302, 9.004, 10.926], [3.215, 4.611, 9.557], [6.545, 9.669, 13.356], [5.32, 3.343, 10.558], [9.471, 7.399, 7.355], [5.679, 2.637, 12.018], [7.084, 4.106, 6.197], [7.622, 6.483, 11.974], [10.121, 10.004, 14.246], [6.197, 1.215, 11.175], [5.405, 7.17, 12.94], [10.009, 3.853, 5.942], [5.543, 4.683, 8.345], [4.051, 9.163, 13.776], [10.005, 7.117, 11.479], [8.52, 7.404, 10.943], [2.514, 0.335, 12.712], [1.592, 9.652, 11.987], [2.164, 1.002, 8.334], [6.07, 5.924, 12.078], [2.068, 5.464, 8.757], [7.681, 10.832, 18.351], [3.847, 0.928, 10.357], [6.69, 2.026, 13.351], [8.352, 6.4, 7.987], [6.032, 5.204, 6.871], [10.206, 9.215, 9.128], [9.577, 3.814, 22.708], [2.072, 10.674, 22.089], [0.095, 4.426, 18.313], [2.626, 3.106, 15.56], [9.0, 6.202, 16.694], [7.794, 7.508, 19.065], [3.514, 9.075, 22.537], [4.958, 7.261, 18.82], [4.799, 1.764, 20.693], [9.054, 9.375, 19.02], [10.156, 9.158, 24.352], [6.1, 4.2, 21.295], [2.102, 2.08, 24.014], [3.283, 2.038, 22.351], [3.423, 8.92, 18.544], [5.213, 6.2, 21.378], [8.895, 5.754, 18.896], [4.331, 3.856, 22.503], [8.889, 1.895, 22.503], [5.992, 10.565, 17.494], [0.338, 9.12, 20.28], [7.013, 5.231, 23.248], [6.149, 0.391, 21.43], [1.619, 2.663, 13.414], [9.968, 7.508, 22.466], [7.415, 8.221, 24.279], [6.139, 7.095, 23.327], [2.713, 10.878, 18.889], [10.082, 10.65, 22.212], [1.707, 4.03, 22.214], [2.183, 9.126, 24.167], [7.093, 2.418, 21.629], [4.634, 9.216, 16.904], [0.828, 7.401, 23.927], [1.926, 7.29, 22.229], [2.448, 3.684, 18.583], [6.259, 7.925, 20.263], [10.252, 2.333, 20.796], [2.095, 5.505, 24.237], [3.769, 2.176, 19.088], [10.34, 5.642, 20.653], [8.696, 0.388, 14.023], [0.986, 3.91, 20.211], [7.819, 5.02, 20.568], [8.922, 5.718, 22.468], [5.029, 4.052, 19.528], [3.886, 5.613, 18.9], [2.563, 5.49, 20.494], [1.205, 7.311, 20.26], [3.226, 5.651, 22.528], [0.714, 3.863, 23.908], [6.589, 0.724, 15.577], [8.585, 9.018, 22.874], [10.098, 1.898, 24.195], [0.891, 0.594, 20.351], [7.75, 4.498, 17.676], [1.19, 6.24, 15.926], [7.582, 10.811, 22.871], [1.606, 4.546, 16.834], [10.118, 5.689, 24.248], [10.252, 0.566, 18.784], [5.599, 8.866, 22.09], [7.611, 7.352, 21.873], [3.104, 8.636, 20.587], [4.144, 7.241, 23.589], [4.51, 0.499, 22.775], [3.638, 5.221, 16.93], [7.743, 9.595, 20.707], [0.212, 7.936, 16.721], [2.27, 2.25, 20.579], [5.412, 9.782, 19.454], [0.89, 10.748, 23.801], [6.045, 4.394, 12.7], [2.972, 0.352, 15.514], [3.52, 7.195, 15.195], [9.636, 2.47, 12.302], [9.265, 9.234, 17.063], [2.368, 7.095, 18.601], [0.17, 9.916, 12.701], [10.288, 7.347, 18.661], [1.272, 5.514, 12.47], [1.545, 3.104, 14.719], [5.558, 3.512, 15.576], [8.176, 5.097, 16.494], [9.277, 1.744, 16.842], [1.94, 8.915, 16.897], [9.694, 5.957, 14.036], [4.878, 1.703, 17.482], [10.148, 8.458, 14.734]]}, "run_times": ["melt and quench of 2 cells with the learned potential PET-MAD, 64 runs (161 atoms): 2,412 to 5,776 s each on 4 vCPUs (AMD EPYC, Intel Xeon).", "r²SCAN relaxation, 127 runs (161 atoms): 145 to 1,361 s each on 16 vCPUs (AMD EPYC, Intel Xeon).", "HSE06 single point, 4 runs (161 atoms): 415 to 1,049 s each on 16 vCPUs (AMD EPYC, Intel Xeon)."]}